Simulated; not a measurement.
{"material": "amorphous Si₆₀N₄₀ at 2.467 g/cm³", "nominal_atomic_percent": {"N": 40.0, "Si": 60.0}, "how_its_cells_were_made": "Learned potentials (NEPs) cooled 6 melts of about 100 atoms (starting temperature 3400 to 3800 K) at 6.2 to 25 K/ps, at the stated density. Of several coolings of each, the amorphous one of lowest energy was annealed by the learned potential PET-MAD. The amorphous ones were 6 from NEP89. VASP, in r²SCAN+rVV10 without spin, then relaxed each glass's atoms at 0 K. Springs hindered gas molecules from forming while it was hot. The density is an input. So fast a quench leaves far more dangling bonds than a real film has, and the composition may really crystallise or unmix.", "cell": "Number 1 of 6. One cell's values scatter about the glass's.", "atoms_in_the_cell": {"N": 40, "Si": 60}, "structure": {"method": "A learned potential's quench, last relaxed in r²SCAN+rVV10 by our DFT code.", "cubic_cell_side_angstrom": 11.476, "positions_angstrom": {"N": [[2.25, 10.57, 9.96], [7.92, 6.02, 7.18], [11.35, 8.94, 10.05], [1.81, 9.61, 7.31], [4.58, 1.96, 1.97], [0.52, 10.25, 5.29], [10.53, 8.75, 7.18], [3.13, 7.76, 9.07], [0.69, 1.74, 1.1], [0.72, 7.48, 1.1], [9.34, 4.31, 5.12], [10.71, 5.56, 7.14], [3.78, 4.66, 5.2], [10.94, 0.21, 3.07], [10.87, 5.93, 3.15], [9.16, 10.57, 8.75], [8.8, 1.34, 4.54], [0.8, 10.3, 1.0], [2.12, 6.02, 7.22], [0.95, 6.26, 10.13], [7.81, 8.82, 7.01], [9.4, 7.24, 5.14], [3.61, 7.54, 5.19], [2.17, 6.09, 3.19], [0.9, 4.62, 1.16], [10.95, 8.84, 3.17], [6.15, 7.42, 8.87], [2.24, 8.95, 3.11], [0.82, 4.61, 5.07], [3.38, 10.8, 5.2], [4.18, 1.86, 4.64], [9.18, 10.1, 4.9], [2.42, 0.31, 2.8], [0.7, 7.43, 5.29], [8.93, 7.77, 9.29], [6.25, 11.12, 4.69], [10.86, 3.05, 3.13], [4.5, 9.61, 8.22], [2.23, 3.18, 3.11], [11.12, 0.23, 10.36]], "Si": [[5.81, 5.15, 1.47], [7.78, 4.44, 7.96], [0.72, 5.83, 6.29], [9.1, 7.25, 10.98], [10.79, 4.43, 4.14], [5.2, 8.85, 0.42], [2.28, 6.27, 8.95], [11.46, 7.43, 10.97], [5.95, 3.0, 2.54], [2.34, 4.58, 4.17], [4.76, 0.4, 5.44], [1.39, 1.76, 6.57], [0.82, 6.04, 2.09], [8.04, 1.71, 1.61], [4.63, 7.82, 8.12], [9.84, 1.57, 3.14], [5.15, 1.34, 7.56], [5.69, 10.25, 3.22], [6.07, 7.87, 2.43], [8.88, 2.61, 5.75], [6.2, 7.33, 10.6], [4.43, 1.57, 0.24], [7.06, 3.86, 10.06], [5.69, 10.82, 8.7], [2.37, 7.54, 4.14], [2.81, 9.47, 8.71], [10.76, 7.37, 4.07], [0.87, 0.27, 1.99], [9.19, 8.73, 6.0], [7.77, 10.5, 7.62], [0.99, 4.66, 10.89], [8.62, 2.22, 10.79], [10.05, 9.04, 8.83], [4.9, 3.81, 10.99], [3.22, 10.37, 3.52], [10.59, 1.92, 7.33], [7.55, 5.61, 11.46], [3.0, 2.17, 8.27], [1.89, 10.99, 6.14], [10.75, 10.32, 4.12], [6.64, 2.94, 6.58], [9.28, 5.79, 6.12], [2.66, 0.85, 10.19], [10.6, 3.51, 10.29], [0.8, 3.14, 2.08], [3.03, 4.15, 9.65], [7.97, 11.36, 5.24], [5.01, 3.41, 4.86], [5.65, 11.1, 11.11], [3.3, 1.8, 3.14], [0.55, 1.66, 10.8], [7.69, 7.47, 8.09], [3.7, 6.29, 6.28], [0.56, 8.91, 6.38], [7.74, 8.65, 0.94], [10.21, 4.09, 8.08], [7.15, 10.95, 1.4], [0.65, 10.35, 10.7], [9.79, 0.62, 9.29], [0.84, 8.92, 2.04]]}}, "density": {"method": "It's an input.", "g_per_cm3": 2.47}, "pressure": {"method": "The static pressure at that density, in r²SCAN+rVV10 by our DFT code.", "known_error": "It was within 1.5 GPa of VASP's in 19 films. It depends on the quench, and isn't a prediction of a deposited film's stress.", "gpa": -5.1}, "thermal_conductivity": {"method": "Calculated by the harmonic theory of Allen and Feldman, in r²SCAN+rVV10 without spin, by our plane-wave PAW DFT code. That relaxed the cell's atoms again at its volume, to 0.003 eV/Å, and found its force constants by perturbation theory, at 500 eV and the k-point (¼, ¼, ¼). They were interpolated to 4×4×4 wavevectors. The long-ranged forces of the Born charges are left out in this cell, where the filled and empty levels at that k-point, which may be a defect's, lie within 0.5 eV, and the levels there are smeared by 0.05 eV. A mode's diffusivity sums its couplings to the others by the heat flux, and we gave that sum's delta function a Gaussian's standard deviation of 1.4 meV, which is four spacings of the lower half of the modes. The modes have Bose–Einstein statistics, and the structure is frozen at every temperature. Anharmonicity, the long free paths of sound waves, any electrons' heat and a film's interfaces are left out.", "known_error": "It failed its check, and can read far too low. For 17 films of silicon nitride, silicon and carbon at room temperature, it gave a median 0.7 of the measured value, and 0.4 to 1.0 for eight in ten. It told them apart no better than one constant does. Hydrogenated silicon came out at a third of the measured value, and a bulk diamond-like carbon at under a tenth. Three carbon films read 0.8 to 1.5 at room temperature, and 0.4 to 0.9 at 100 K.", "cautions": ["Some of these results are doubtful; see the notes after them."], "at_300_k_w_per_m_k": 0.883, "along_x_y_and_z_at_300_k_w_per_m_k": [0.761, 1.09, 0.797], "by_temperature_w_per_m_k": {"100 K": 0.399, "150 K": 0.594, "200 K": 0.728, "250 K": 0.819, "300 K": 0.883, "400 K": 0.962, "500 K": 1.01, "600 K": 1.03}, "notes_on_the_results": {"cautions": ["In this cell, halving or doubling the Gaussian changes the value at 100 K by 16%."]}}, "run_times": ["r²SCAN+rVV10 relaxation, perturbation theory and Allen–Feldman sums in our DFT code (100 atoms): 598 s on 16 vCPUs (AMD EPYC)."]}